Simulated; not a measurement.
{"formula": "SrFe2P2", "space_group": "I4/mmm", "property": "surface energy and work function", "of": {"face": "(1 0 3)", "termination": "Fe, with P at 0.52 Å beneath it as cut"}, "method": {"name": "r²SCAN on a slab", "program": "dft", "known_error": "In our r²SCAN tests on four faces of Fe and Ni, work functions were 0.25 to 1.0 eV too low, and Fe's mean surface energy matched measurement; other magnets' are untested."}, "notes": ["The slab was started in the crystal's magnetic order, and no other was tried at the face.", "The surface stress is rough: in our test on one face of a metal, it went from 0.8 to 1.9 N/m with the mesh and the thickness.", "The moments are sizes, for each element's outermost atoms, however deep those lie. Each is within a sphere whose radius is about 0.4 of its atom's shortest bond, so a change in that bond at the face changes the value by that alone.", "The cut breaks 12.5 Sr–P (3.20 to 3.27 Å), 6.3 Fe–Fe (2.68 to 2.76 Å) and 6.3 Fe–P (2.29 Å) bonds per nm², for the two new faces together.", "The slab is bare and stoichiometric. A learned potential (PET-OMat) chose its cut and starting positions, from which r²SCAN relaxed it. A reconstruction may have been missed, and no other thickness was tried.", "The remaining notes are on the crystal's structure and ground state.", "In square sheets of Fe in tetrahedra, r²SCAN gives moments that are too large, and often a gap. Real crystals with such sheets are mostly metals, with smaller moments or, as in FeSe and LiFeAs, no magnetic order.", "r²SCAN can give a metal moments that are too large, or that the real one lacks, and can choose the wrong order."], "caution": "Some of these results are doubtful; see the notes after them.", "structure": {"cell": {"a": 3.847, "c": 11.981}, "sites": [["Sr", "2a", 0, 0, 0], ["Fe", "4d", 0, 0.5, 0.25], ["P", "4e", 0, 0, 0.3536]], "relaxed_in": "r²SCAN", "starting_structure": "a calculated one from the Materials Project", "slab": {"atoms": 40, "thickness_A": 11.1, "surface_cell": {"a": 7.69, "b": 8.5, "gamma": 78.2}}}, "values": {"surface_energy_J_per_m2": 0.89, "work_function_eV": 3.58, "tensile_surface_stress_averaged_over_directions_N_per_m": 0.5, "outer_atoms_move_out_from_slab_middle_A": {"Fe": -0.2}, "moment_within_spheres_of_topmost_atoms_μB": {"Fe": 2.75}, "their_moment_within_spheres_in_the_crystal_μB": {"Fe": 2.43}}, "ground_state": {"method": "r²SCAN", "program": "dft", "energy_above_hull_meV_per_atom": 0, "magnetic_order": "antiferromagnetic"}, "notes_on_the_results": {"notes": ["Those differ slightly, which adds to the error of any difference between the runs, and can by itself fail a check.", "The remaining notes are on the crystal's structure and ground state.", "In its magnetic order, a distortion strains the crystal by up to 1.6%, which is averaged out in the structure that is given."]}, "run_times": {"this_property": ["The learned potential PET-OMat, first guess at the structure, which DFT may not use (10 atoms): 12 s on 4 vCPUs (AMD EPYC).", "The learned potential PET-OMat, screening and relaxations of candidate slabs, 3 runs (at most 96 atoms): from 50 s (1 face) to 1.8 min (12 faces) on 16 vCPUs (AMD EPYC), summing to 3.8 min.", "r²SCAN relaxation in a fixed cell, 4 runs (spin-polarised, cell with vacuum): from 44 s (20 atoms, 49 k-points, 5 steps) to 3.0 min (30 atoms, 30 k-points, 7 steps) on 16 vCPUs (AMD EPYC), summing to 6.2 min.", "r²SCAN single point (20 atoms, 110 k-points, spin-polarised, cell with vacuum): 1.9 min on 16 vCPUs (AMD EPYC).", "r²SCAN single point, 6 runs (spin-polarised): from 29 s (10 atoms, 1,210 k-points) to 2.9 min (30 atoms, 72 k-points, cell with vacuum) on 16 vCPUs (AMD EPYC), summing to 7.3 min.", "Together these used 5.1 vCPU-hours.", "These runs were for 4 cuts of its faces together."]}}